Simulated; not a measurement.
{"material": "Zr₆FeAl₂ on 6H-SiC(0001)", "family": "contacts to silicon carbide", "design": {"semiconductor": "6H-SiC", "face": "(0001)", "contact": "Zr6FeAl2"}, "name": "Zr₆FeAl₂ on 6H-SiC(0001)", "semiconductor": "6H-SiC", "semiconductor_face": "(0001)", "contact": "Zr6FeAl2", "contact_structure": "relaxed from COD 8104156", "contact_space_group": "P-62m", "spin": "none, so any magnetic order is left out", "terminating_element": null, "segregated_element": null, "method": "Periodic cells of alternating semiconductor and contact, each with two interfaces and its own orientation of the contact, which takes the strain. The learned potential PET-MAD chose each cell's endings and arrangement. Our DFT code then relaxed all but the semiconductor's middle in r²SCAN (PAW, 480 eV). A barrier joins r²SCAN's Fermi level to the bulk's HSE06 band edges through the electrostatic potential in that middle, with spin–orbit coupling in the valence edge. It is the named face's, and the interface energy is the mean of that face's and the opposite one's. The interface energy is against the bulk semiconductor and the strained contact, whose strain energy is the learned potential's, at the chemical potentials given, which are in the middle of any range that is left free, and against the pure element for any added atoms. That with no reservoir has each cell at the potentials that favour it least, of those that the two crystals allow. A relaxation has settled once its forces are under 0.12 eV/Å and the next step promises under 0.03 eV, or once they are under 0.35 eV/Å and two steps have gained under 0.03 eV.", "check_against_measurements": {"summary": "This method failed its comparison with measurements on such contacts. Against 8 published barriers of cleanly laid or reacted contacts on bare 6H-SiC, it was 0.39 eV off (root mean square), and 0.18 eV too high on average. Seven more, on oxygen-covered 3C-SiC, were 0.71 eV too low. Over all 15, the difference between two contacts was 0.51 eV off, which is worse than the 0.41 eV of predicting none, and had the right sign in only 12 of 23 pairs that differ by 0.2 eV or more. Most compounds, and interface energies, are unchecked. The calculated gaps are 0.11 to 0.14 eV under the measured ones in Hara's thesis (Kyoto University). So these values are this method's, and aren't known to be a real contact's.", "properties": {}}, "notes": ["with one cell, the barrier is that of the arrangement found, and another search could give a different one", "on this polar face the barrier is rough, as the potential's slope in the semiconductor's middle is followed in a straight line to the face", "every interface is clean and at 0 K; the search lets the outer 3 to 4 Å of each crystal mix, which for a reactive metal can take up most or all of the contact, as that may be only 11 Å thick", "the search is short and can miss the lowest arrangement, and the barriers have no image lowering or band bending", "the k-mesh is shifted to leave out the zone's centre, so states at a band's very edge aren't sampled; a negative barrier means that the Fermi level lies in the band, and its size is rough", "VASP supplied the band edges' small steps from the k-mesh to the true extrema, and the spin–orbit shift", "the search could add or remove outer atoms, so the element that meets the contact needn't be the one that usually ends this face"], "electron_barrier_eV": 0.73, "hole_barrier_eV": 2.18, "hse06_band_gap_eV": 2.91, "interface_energy_J_per_m2": 1.71, "interface_energy_with_no_reservoir_J_per_m2": 2.37, "values_are": "means over the cells", "cells_without_a_result": 0, "barrier_standard_error_eV": 0.27, "barrier_standard_error_is": "from the 0.27 eV by which such a contact's cells usually scatter", "chemical_potentials_against_the_elements_eV": {"Si": -0.36, "C": -0.36, "Zr": -0.14, "Fe": -0.82, "Al": -0.41}, "cells": [{"contact_face": "(0001)", "contact_strains_percent": [2.4, 2.4], "area_angstrom2": 57.4, "formula": "C60Al8Fe6Si56Zr24", "electron_barrier_eV": 0.73, "hole_barrier_eV": 2.18, "interface_energy_J_per_m2": 1.71, "rough_electron_barrier_at_the_opposite_face_eV": 1.17, "k_mesh": [4, 4, 1], "largest_force_eV_per_angstrom": 0.138, "relaxation_settled": true, "thickest_mixed_layer_angstrom": 1.4, "contact_atoms": 38, "contact_atoms_over_3.6_angstrom_from_the_semiconductors": 21, "structure_from_the_learned_potential": {"lattice_angstrom": [[-1.538, 7.993, 0.0], [-6.153, -5.329, 0.0], [-0.436, -3.602, 33.92]], "species": ["Al", "Al", "Zr", "Zr", "Zr", "Zr", "Zr", "Zr", "Fe", "Al", "Al", "Zr", "Zr", "Zr", "Fe", "C", "C", "C", "C", "C", "C", "C", "Si", "Si", "Si", "Si", "Si", "Si", "Si", "C", "C", "C", "C", "C", "C", "C", "Si", "Si", "Si", "Si", "Si", "Si", "Si", "C", "C", "C", "C", "C", "C", "C", "Si", "Si", "Si", "Si", "Si", "Si", "Si", "C", "C", "C", "C", "C", "C", "C", "Si", "Si", "Si", "Si", "Si", "Si", "Si", "C", "C", "C", "C", "C", "C", "C", "Si", "Si", "Si", "Si", "Si", "Si", "Si", "C", "C", "C", "C", "C", "C", "C", "Si", "Si", "Si", "Si", "Si", "Si", "Si", "C", "C", "C", "C", "C", "C", "C", "Si", "Si", "Si", "Si", "Si", "Si", "Si", "C", "C", "C", "C", "C", "C", "C", "Si", "Si", "Si", "Si", "Si", "Si", "Si", "Fe", "Fe", "C", "C", "C", "Zr", "Zr", "Zr", "C", "Zr", "Al", "Zr", "Zr", "Al", "Zr", "Zr", "Fe", "Zr", "Zr", "Al", "Al", "Zr", "Zr", "Fe", "Zr", "Zr", "Zr"], "cartesian_positions_angstrom": [[-5.934, -1.734, -15.638], [-4.397, 2.7, -15.675], [-5.932, -4.918, -15.588], [-2.512, 5.186, -15.564], [-3.229, -0.222, -15.576], [-1.881, 2.288, -13.997], [-5.938, 0.787, -13.994], [-3.814, -2.997, -13.978], [-1.355, -0.87, -13.927], [-4.274, 2.707, -12.46], [-5.979, -1.703, -12.464], [-6.048, -4.984, -12.162], [-2.712, 5.232, -12.154], [-3.126, -0.022, -12.133], [-1.773, 2.528, -11.62], [-3.045, -1.766, -10.467], [-1.549, 6.235, -10.406], [-1.54, 0.884, -10.403], [-4.584, 0.872, -10.388], [-6.191, 3.524, -10.36], [-3.073, 3.576, -10.37], [-6.213, -1.818, -10.356], [-4.667, 4.446, -9.848], [-6.132, 1.737, -9.798], [-4.64, -0.925, -9.817], [-1.54, -0.893, -9.742], [-3.106, 1.783, -9.722], [-1.518, 4.462, -9.702], [-6.145, -3.557, -9.693], [-4.615, 4.447, -7.914], [-4.616, -0.9, -7.899], [-6.15, 1.764, -7.882], [-1.542, -0.881, -7.861], [-3.071, 1.781, -7.852], [-1.54, 4.451, -7.837], [-6.161, -3.56, -7.83], [-4.623, 2.674, -7.251], [-3.092, 5.33, -7.239], [-4.607, -2.668, -7.243], [-3.084, -0.002, -7.241], [-6.142, 0.001, -7.235], [-7.685, 2.651, -7.23], [-1.54, 2.668, -7.214], [-4.613, -2.665, -5.349], [-6.149, -0.002, -5.344], [-3.082, -0.0, -5.349], [-4.618, 2.669, -5.353], [0.0, -0.006, -5.341], [-1.54, 2.666, -5.334], [-3.083, 5.33, -5.347], [-6.152, -3.555, -4.719], [-1.54, 4.444, -4.719], [-4.615, -0.89, -4.718], [-6.151, 1.776, -4.719], [-1.541, -0.888, -4.72], [-3.081, 1.777, -4.72], [-4.616, 4.44, -4.718], [-6.153, -3.553, -2.831], [-1.538, 4.441, -2.831], [-4.615, -0.888, -2.831], [-6.153, 1.776, -2.831], [-1.538, -0.888, -2.831], [-3.077, 1.776, -2.831], [-4.615, 4.441, -2.831], [-1.538, 0.888, -2.204], [-3.077, 3.553, -2.204], [-6.153, -1.776, -2.204], [-1.538, 6.217, -2.204], [-3.077, -1.776, -2.204], [-4.615, 0.888, -2.204], [-6.153, 3.553, -2.204], [-1.538, 0.888, -0.317], [-3.077, 3.553, -0.317], [-6.153, -1.776, -0.317], [-1.538, 6.217, -0.317], [-3.077, -1.776, -0.317], [-4.615, 0.888, -0.317], [-6.153, 3.553, -0.317], [-4.615, -2.664, 0.314], [-6.153, 0.0, 0.314], [-3.077, 0.0, 0.314], [-4.615, 2.664, 0.314], [0.0, 0.0, 0.314], [-1.538, 2.664, 0.314], [-3.077, 5.329, 0.314], [-4.615, -2.664, 2.206], [-6.153, 0.0, 2.206], [-3.077, 0.0, 2.206], [-4.615, 2.664, 2.206], [0.0, 0.0, 2.206], [-1.538, 2.664, 2.206], [-3.077, 5.329, 2.206], [-1.538, 0.888, 2.831], [-3.077, 3.553, 2.831], [-6.153, -1.776, 2.831], [-1.538, 6.217, 2.831], [-3.077, -1.776, 2.831], [-4.615, 0.888, 2.831], [-6.153, 3.553, 2.831], [-1.524, 0.89, 4.741], [-3.079, 3.561, 4.704], [-6.149, -1.789, 4.724], [-1.543, 6.229, 4.73], [-3.076, -1.773, 4.726], [-4.624, 0.888, 4.722], [-6.153, 3.543, 4.759], [-6.139, -3.552, 5.399], [-1.533, 4.448, 5.301], [-4.62, -0.889, 5.336], [-6.162, 1.757, 5.387], [-1.546, -0.885, 5.366], [-3.075, 1.784, 5.29], [-4.61, 4.446, 5.334], [-3.09, 1.801, 7.127], [-1.529, 4.448, 7.154], [-4.628, -0.88, 7.207], [-4.626, 4.46, 7.21], [-1.564, -0.883, 7.297], [-6.185, 1.713, 7.347], [-6.115, -3.542, 7.372], [-4.627, 2.659, 7.745], [-1.577, 2.708, 7.765], [-3.145, 0.076, 7.797], [-3.021, 5.296, 7.822], [-4.533, -2.583, 7.94], [-6.175, -0.147, 7.949], [-1.567, 7.96, 7.967], [-3.04, 1.968, 9.284], [-4.25, 4.267, 9.364], [-6.345, -0.491, 9.789], [-4.171, -2.512, 9.82], [-1.641, 7.829, 9.832], [-6.342, -3.251, 10.06], [-2.213, -0.939, 10.081], [-5.767, 1.64, 10.156], [-3.749, 3.06, 10.593], [-1.928, 4.608, 11.192], [-4.929, -1.019, 11.282], [-5.192, 4.278, 11.854], [-2.961, 1.523, 11.968], [-0.18, -0.074, 11.987], [-6.44, -2.718, 13.353], [-2.444, -1.326, 13.386], [-3.214, 3.574, 13.503], [-5.714, 1.287, 13.46], [-1.796, 4.852, 15.033], [-4.829, -0.94, 15.144], [-0.228, 0.007, 14.956], [-5.174, 4.165, 15.079], [-2.926, 1.561, 15.106], [-3.3, 3.529, 16.725], [-5.788, 1.427, 16.677], [-6.406, -2.896, 16.7], [-2.332, -1.282, 16.655]]}, "structure_relaxed_in_r2scan": {"lattice_angstrom": [[-1.538, 7.993, 0.0], [-6.153, -5.329, 0.0], [-0.458, -3.624, 33.795]], "species": ["Al", "Al", "Zr", "Zr", "Zr", "Zr", "Zr", "Zr", "Fe", "Al", "Al", "Zr", "Zr", "Zr", "Fe", "C", "C", "C", "C", "C", "C", "C", "Si", "Si", "Si", "Si", "Si", "Si", "Si", "C", "C", "C", "C", "C", "C", "C", "Si", "Si", "Si", "Si", "Si", "Si", "Si", "C", "C", "C", "C", "C", "C", "C", "Si", "Si", "Si", "Si", "Si", "Si", "Si", "C", "C", "C", "C", "C", "C", "C", "Si", "Si", "Si", "Si", "Si", "Si", "Si", "C", "C", "C", "C", "C", "C", "C", "Si", "Si", "Si", "Si", "Si", "Si", "Si", "C", "C", "C", "C", "C", "C", "C", "Si", "Si", "Si", "Si", "Si", "Si", "Si", "C", "C", "C", "C", "C", "C", "C", "Si", "Si", "Si", "Si", "Si", "Si", "Si", "C", "C", "C", "C", "C", "C", "C", "Si", "Si", "Si", "Si", "Si", "Si", "Si", "Fe", "Fe", "C", "C", "C", "Zr", "Zr", "Zr", "C", "Zr", "Al", "Zr", "Zr", "Al", "Zr", "Zr", "Fe", "Zr", "Zr", "Al", "Al", "Zr", "Zr", "Fe", "Zr", "Zr", "Zr"], "cartesian_positions_angstrom": [[-5.974, -1.742, -15.598], [-4.392, 2.706, -15.724], [-5.932, -4.865, -15.547], [-2.497, 5.203, -15.499], [-3.27, -0.216, -15.503], [-1.959, 2.311, -13.984], [-5.921, 0.83, -13.996], [-3.791, -3.062, -13.996], [-1.363, -0.844, -13.899], [-4.253, 2.701, -12.267], [-6.002, -1.753, -12.498], [-6.089, -4.942, -12.186], [-2.807, 5.284, -12.096], [-3.092, 0.008, -12.139], [-1.748, 2.526, -11.582], [-3.04, -1.776, -10.47], [-1.533, 6.23, -10.41], [-1.535, 0.875, -10.353], [-4.59, 0.894, -10.416], [-6.178, 3.53, -10.368], [-3.095, 3.573, -10.365], [-6.185, -1.81, -10.363], [-4.664, 4.446, -9.818], [-6.134, 1.754, -9.797], [-4.633, -0.916, -9.831], [-1.529, -0.89, -9.746], [-3.1, 1.774, -9.719], [-1.507, 4.462, -9.731], [-6.128, -3.556, -9.704], [-4.617, 4.447, -7.896], [-4.61, -0.894, -7.906], [-6.148, 1.765, -7.881], [-1.537, -0.89, -7.859], [-3.073, 1.782, -7.846], [-1.539, 4.444, -7.852], [-6.155, -3.556, -7.833], [-4.623, 2.672, -7.249], [-3.085, 5.326, -7.242], [-4.607, -2.663, -7.244], [-3.08, -0.004, -7.245], [-6.142, -0.0, -7.246], [-7.682, 2.653, -7.236], [-1.537, 2.666, -7.223], [-4.612, -2.663, -5.346], [-6.148, -0.003, -5.347], [-3.078, -0.002, -5.347], [-4.617, 2.668, -5.348], [0.002, -0.005, -5.341], [-1.538, 2.665, -5.335], [-3.078, 5.327, -5.345], [-6.151, -3.554, -4.721], [-1.537, 4.442, -4.72], [-4.614, -0.889, -4.72], [-6.151, 1.775, -4.722], [-1.539, -0.89, -4.722], [-3.079, 1.776, -4.722], [-4.615, 4.441, -4.72], [-6.153, -3.553, -2.831], [-1.538, 4.441, -2.831], [-4.615, -0.888, -2.831], [-6.153, 1.776, -2.831], [-1.538, -0.888, -2.831], [-3.077, 1.776, -2.831], [-4.615, 4.441, -2.831], [-1.538, 0.888, -2.204], [-3.077, 3.553, -2.204], [-6.153, -1.776, -2.204], [-1.538, 6.217, -2.204], [-3.077, -1.776, -2.204], [-4.615, 0.888, -2.204], [-6.153, 3.553, -2.204], [-1.538, 0.888, -0.317], [-3.077, 3.553, -0.317], [-6.153, -1.776, -0.317], [-1.538, 6.217, -0.317], [-3.077, -1.776, -0.317], [-4.615, 0.888, -0.317], [-6.153, 3.553, -0.317], [-4.615, -2.664, 0.314], [-6.153, 0.0, 0.314], [-3.077, 0.0, 0.314], [-4.615, 2.664, 0.314], [0.0, 0.0, 0.314], [-1.538, 2.664, 0.314], [-3.077, 5.329, 0.314], [-4.615, -2.664, 2.206], [-6.153, 0.0, 2.206], [-3.077, 0.0, 2.206], [-4.615, 2.664, 2.206], [0.0, 0.0, 2.206], [-1.538, 2.664, 2.206], [-3.077, 5.329, 2.206], [-1.538, 0.888, 2.831], [-3.077, 3.553, 2.831], [-6.153, -1.776, 2.831], [-1.538, 6.217, 2.831], [-3.077, -1.776, 2.831], [-4.615, 0.888, 2.831], [-6.153, 3.553, 2.831], [-1.525, 0.89, 4.738], [-3.08, 3.56, 4.699], [-6.148, -1.787, 4.711], [-1.544, 6.229, 4.724], [-3.077, -1.772, 4.722], [-4.623, 0.892, 4.718], [-6.152, 3.545, 4.753], [-6.14, -3.545, 5.398], [-1.532, 4.444, 5.296], [-4.62, -0.886, 5.334], [-6.161, 1.762, 5.386], [-1.55, -0.886, 5.371], [-3.074, 1.784, 5.302], [-4.61, 4.447, 5.346], [-3.077, 1.799, 7.137], [-1.517, 4.445, 7.136], [-4.626, -0.875, 7.195], [-4.614, 4.465, 7.217], [-1.562, -0.878, 7.29], [-6.187, 1.726, 7.334], [-6.112, -3.528, 7.35], [-4.617, 2.665, 7.767], [-1.578, 2.72, 7.792], [-3.157, 0.079, 7.825], [-3.002, 5.29, 7.817], [-4.527, -2.579, 7.933], [-6.172, -0.143, 7.928], [-1.566, 7.979, 7.971], [-3.075, 1.958, 9.271], [-4.2, 4.257, 9.388], [-6.354, -0.494, 9.767], [-4.18, -2.5, 9.785], [-1.645, 7.876, 9.823], [-6.354, -3.24, 10.071], [-2.155, -1.047, 10.03], [-5.784, 1.621, 10.124], [-3.75, 3.014, 10.647], [-1.906, 4.556, 11.171], [-4.922, -0.98, 11.256], [-5.256, 4.303, 11.746], [-2.954, 1.412, 11.922], [-0.17, -0.117, 11.935], [-6.451, -2.773, 13.311], [-2.429, -1.357, 13.363], [-3.251, 3.507, 13.455], [-5.676, 1.326, 13.401], [-1.777, 4.839, 14.952], [-4.861, -0.931, 15.084], [-0.237, -0.027, 14.934], [-5.203, 4.162, 15.005], [-2.934, 1.536, 15.058], [-3.34, 3.537, 16.64], [-5.799, 1.432, 16.647], [-6.43, -2.904, 16.659], [-2.348, -1.348, 16.56]]}}], "notes_on_the_results": {"notes": ["the search could add or remove atoms at the chemical potentials given, as if from a reservoir, and the interface energy includes what that gained; had the two crystals been their only source, with pure elements left over, the same cells would give 2.37 J/m², or less if those elements reacted in turn"]}, "run_times": ["structure search with the learned potential PET-MAD (154 atoms): 1,000 s on 16 vCPUs (AMD EPYC).", "r²SCAN relaxation in our DFT code (154 atoms): 107 s on 16 vCPUs (AMD EPYC).", "r²SCAN single point in our DFT code (154 atoms): 467 s on 16 vCPUs (AMD EPYC)."]}